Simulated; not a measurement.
{"formula": "ZnIn2Te4", "space_group": "I-4", "property": "relaxed structure and ground state", "method": {"name": "revPBE+D3", "program": "dft", "in_general": "The crystal is relaxed with density functional theory in a plane-wave PAW code, using revPBE+D3, with spin. That is revPBE, a GGA functional, with the D3(BJ) correction for dispersion forces. DFT starts from a learned potential's guess (PET-MAD or PET-OMat) where that lies near the starting structure, and from the starting structure too where the guess goes far. A few collinear magnetic orders are tried wherever a moment survives, and the relaxation keeps the starting symmetry unless such an order lowers it. All this is at 0 K, for perfectly ordered crystals, without zero-point energy, spin–orbit coupling or a Hubbard U.", "caveats": ["Spin–orbit coupling, which is left out, may narrow this gap. In our tests on 257 tellurides, pooled over methods from PBE and r²SCAN to hybrids and G₀W₀, it took 0.2 eV off the gap in the median, and up to 0.6."]}, "structure": {"cell": {"a": 6.095, "c": 12.172}, "sites": [["Zn", "2a", 0, 0, 0], ["In", "2b", 0, 0, 0.5], ["In", "2c", 0, 0.5, 0.25], ["Te", "8g", 0.2051, 0.2724, 0.8644]], "relaxed_in": "revPBE+D3", "starting_structure": "a calculated one from the Materials Project", "before_relaxation": {"space_group": "I-4", "cell": {"a": 6.209, "c": 12.495}, "sites": [["Zn", "2a", 0, 0, 0], ["In", "2b", 0, 0, 0.5], ["In", "2c", 0, 0.5, 0.25], ["Te", "8g", 0.2169, 0.2617, 0.8691]]}}, "values": {"volume_Å3_per_atom": 32.3, "density_g_per_cm3": 5.92, "formation_energy_eV_per_atom": -0.28, "band_gap_eV": 1.01, "least_direct_gap_eV": 1.01, "magnetic_order": "none"}, "notes_on_the_results": {"notes": ["Relaxed ZnIn₂Te₄: space group I-4, 7 atoms in the primitive cell, 32.30 Å³ per atom, 5.92 g/cm³", "Neighbours: Zn has 4 Te at 2.65 Å [ZnTe₄ tetrahedron, angles 103 to 113°]. In1 has 4 Te at 2.81 Å [InTe₄ tetrahedron]. In2 has 4 Te at 2.82 Å [InTe₄ tetrahedron, angles 104 to 121°]. Te has 1 Zn at 2.65 Å and 2 In at 2.81 and 2.82 Å.", "Formation energy: −0.280 eV per atom, from hcp Zn (space group P6_3/mmc), fcc In (space group Fm-3m, not its usual form) and trigonal Te (space group P3_121).", "Magnetism: no moments survive from a start with parallel spins.", "Band gap (revPBE+D3): 1.01 eV, direct, at Γ. Spin–orbit coupling, which is left out, may narrow this gap. In our tests on 257 tellurides, pooled over methods from PBE and r²SCAN to hybrids and G₀W₀, it took 0.2 eV off the gap in the median, and up to 0.6."]}, "run_times": {"this_calculation": ["revPBE+D3 single point, 2 runs (7 atoms): 5 s (36 k-points, spin-polarised) and 7 s (200 k-points) on 4 vCPUs (AMD EPYC).", "revPBE+D3 relaxation (7 atoms, 36 k-points, 6 steps): 7 s on 4 vCPUs (AMD EPYC).", "revPBE+D3 single point with band energies, 2 runs (7 atoms, 4×4×4 k-mesh): 6 s (bands at 19 k-points) and 11 s (bands at 62 k-points) on 4 vCPUs (AMD EPYC).", "s-dftd3, D3 dispersion energies at several volumes (7 atoms): 1 s on 4 vCPUs (AMD EPYC).", "Together these used 2.5 vCPU-minutes."]}}